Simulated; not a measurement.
{"formula": "Ba3LuB9O18", "space_group": "P6_3/m", "property": "elastic stiffness", "method": {"name": "r²SCAN, from the stresses under strains of about 1% with the atoms relaxed, at 0 K", "program": "dft", "known_error": "In our tests of r²SCAN on semiconductors and insulators without moments, the bulk modulus was typically 6% from the measured one (167 crystals), and the shear modulus 4%, mostly too high (57)."}, "notes": ["The constants are the independent ones, in Voigt's notation, with x along a and y in the plane of a and b.", "The first three moduli are a polycrystal's, as Hill's means of Reuss's and Voigt's bounds, and they give the sound speeds and the Debye temperature. The hydrostatic bulk modulus is a single crystal's, in the limit of zero pressure. The minimum conductivity is Cahill's estimate of what vibrations alone would carry in the same solid fully disordered, at high temperature, and isn't the crystal's.", "An elastically stable crystal can still have unstable vibrations.", "The remaining notes are on the crystal's structure and ground state.", "The gap in r²SCAN is typically 20 to 30% too narrow, by our tests."], "structure": {"cell": {"a": 7.202, "c": 16.701}, "sites": [["Ba", "2a", 0, 0, 0.25], ["Ba", "4f", "1/3", "2/3", 0.1291], ["Lu", "2b", 0, 0, 0], ["B", "6h", 0.495, 0.1161, 0.25], ["B", "12i", 0.1661, 0.4481, 0.5812], ["O", "6h", 0.0823, 0.415, 0.25], ["O", "6h", 0.4576, 0.2901, 0.25], ["O", "12i", 0.0066, 0.2471, 0.5813], ["O", "12i", 0.1223, 0.6174, 0.5805]], "relaxed_in": "r²SCAN", "starting_structure": "a calculated one from the Materials Project"}, "values": {"bulk_modulus_GPa": 58.9, "shear_modulus_GPa": 32.4, "young_modulus_GPa": 82.2, "poisson_ratio": 0.27, "elastically_stable": true, "elastic_constants_GPa": {"C11": 163, "C12": 54.4, "C13": 28.2, "C33": 59.1, "C44": 19.1}, "density_g_per_cm3": 4.3, "hydrostatic_bulk_modulus_GPa": 50.5, "bulk_modulus_bounds_GPa": [50.5, 67.3], "shear_modulus_bounds_GPa": [28.1, 36.7], "universal_anisotropy_index": 1.9, "bulk_over_shear_modulus": 1.82, "young_moduli_along_x_y_z_GPa": [138, 138, 51.8], "linear_compressibilities_along_x_y_z_per_TPa": [2.75, 2.75, 14.3], "longitudinal_sound_speed_km_per_s": 4.87, "transverse_sound_speed_km_per_s": 2.74, "mean_sound_speed_km_per_s": 3.05, "debye_temperature_K": 396, "minimum_lattice_thermal_conductivity_W_per_m_K": 1.1}, "ground_state": {"method": "r²SCAN", "program": "dft", "energy_above_hull_meV_per_atom": 3, "magnetic_order": "none"}, "run_times": {"this_property": ["r²SCAN relaxation in a fixed cell for the elastic constants, 5 runs (62 atoms, 32 k-points): from 11 s (1 step) to 67 s (6 steps) on 16 vCPUs (AMD EPYC), summing to 3.3 min."]}}